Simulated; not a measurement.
{"formula": "BaSn5", "space_group": "P6/mmm", "property": "electron–phonon coupling and superconductivity", "method": {"name": "Harmonic phonons and their coupling to the electrons by linear response in PBEsol, with spin–orbit coupling, and then the isotropic Eliashberg equations, with an assumed μ* of 0.13, the conventional value (arXiv:cond-mat/9604124), which we take at the phonons' root mean square energy", "program": "dft", "known_error": "In our tests on 11 heavy superconductors it gave 0.4 to 3.4 times the measured transition temperatures, and typically 0.8 times."}, "notes": ["The mesh of phonons stands for a supercell 14 Å wide. The electrons' smearing of 0.4 eV, with which the phonons were calculated, can hide a weak charge-density wave. For the sums over the Fermi surface, the phonons and their coupling were interpolated onto a much denser mesh.", "Our own script gets the gap at 0 K, which is Δ and not 2Δ, from the isotropic transition by Mitrović's fit, the coherence length from that gap, and the penetration depth from λ and the plasma energy, as means over directions for a crystal without defects.", "It's in PBEsol since we don't run r²SCAN's linear response with spin–orbit coupling.", "The remaining notes are on the crystal's structure and ground state.", "A real form can lie above another if it is made at high pressure or temperature. DFT can also misrank two forms, as r²SCAN puts rutile above anatase, and hcp Co above bcc.", "r²SCAN puts grey tin, the reference for Sn, about 0.1 eV per atom too far below white tin, the metal (against the real difference in Mehl et al., arXiv:2010.07168). So a metal's formation energy can be about 0.1 eV too high for each Sn atom, as our fit to measured intermetallics also finds, with a wide scatter. That changes its energy above the hull only where elemental Sn is a competing phase."], "caution": "Some of these results are doubtful; see the notes after them.", "structure": {"cell": {"a": 5.395, "c": 7.233}, "sites": [["Ba", "1a", 0, 0, 0], ["Sn", "1b", 0, 0, 0.5], ["Sn", "4h", "1/3", "2/3", 0.2966]], "relaxed_in": "r²SCAN", "starting_structure": "a calculated one from the Materials Project"}, "values": {"electron_phonon_coupling_lambda": 0.83, "lambda_by_the_element_that_moves": {"Ba": 0.13, "Sn": 0.7}, "three_lowest_branches_share_of_lambda_percent": 33, "most_strongly_coupled_share_of_the_zone_that_gives_half_of_lambda_percent": 45, "superconducting_temperature_K": 3.1, "superconducting_temperature_at_other_mu_star_K": {"0.10": 4.0, "0.16": 2.4}, "superconducting_temperature_anisotropic_K": 3.2, "superconducting_temperature_by_mcmillans_formula_K": 3.3, "superconducting_temperature_by_allen_and_dynes_formula_K": 3.5, "superconducting_gap_meV": 0.5, "gap_spread_percent": 38, "london_penetration_depth_nm": 44, "coherence_length_nm": 220, "sommerfeld_coefficient_with_phonon_enhancement_mJ_per_K2_per_mol_of_formula_units": 11, "states_of_both_spins_at_fermi_level_per_eV_per_atom": 0.43, "plasma_energy_eV": 6.1, "root_mean_square_fermi_speed_1e6_m_per_s": 0.97, "coupling_weighted_logarithmic_mean_phonon_energy_meV": 6.9, "coupling_weighted_root_mean_square_phonon_energy_meV": 8.6, "lambda_times_mean_square_phonon_energy_meV2": 61, "phonon_energy_below_which_half_of_lambda_lies_meV": 6.0, "highest_phonon_energy_meV": 17}, "measured": ["The measured electron–phonon coupling is about 0.65, by McMillan's formula with μ* = 0.10, from the critical and Debye temperatures, on a single crystal (assessed by Billington et al., Philosophical Magazine, 2015).", "The measured superconducting critical temperature is about 4.4 K, by magnetisation and heat capacity, on a single crystal (Han et al., arXiv:2202.12091, 2022).", "The measured Sommerfeld coefficient is about 10.8 mJ/K² per mole of formula units, down to 0.4 K, by relaxation calorimetry, on a single crystal (Lin et al., arXiv:1201.5861, 2012).", "The coupling isn't measured directly. It is fitted to a tunnelling spectrum, or worked out from the critical temperature with an assumed Coulomb repulsion.", "A measured coefficient includes the enhancement of the electrons' mass by phonons and by spin fluctuations.", "Measured: Sommerfeld coefficient 1.8 mJ/(K² mol of atoms) (roughly, down to 0.4 K, by relaxation calorimetry, on a single crystal).", "Measured: electron–phonon coupling constant 0.77 (single crystal, by McMillan's formula, McMillan equation with mu* = 0.15).", "Measured: superconducting temperature 4.4 K (hP6-BaSn5 type)."], "ground_state": {"method": "r²SCAN", "program": "dft", "energy_above_hull_meV_per_atom": 69, "magnetic_order": "none"}, "notes_on_the_results": {"notes": ["The values aren't for the structure given, but for the one to which it relaxes again in PBEsol without spin–orbit coupling, where its volume is 4.7% smaller.", "The anisotropic transition temperature is from equations that let the gap vary over the Fermi surface, and follow the density of states away from the Fermi level. At a quarter of that temperature, the middle 90% of the states at the Fermi level have gaps of 0.40 to 0.60 meV, a spread of 38% of their mean.", "With an eighth of the points on the mesh for the Fermi surface, λ comes out within 1%, and the transition within 0.1 K. The full mesh's density of states is within 3% of the converged one. The phonons' own mesh wasn't refined. At q = (0.5, 0, 0) and q = (0.5, 0, 0.5) in the reciprocal axes of the cell that is given, where a distortion would double the primitive cell, the phonons are merely interpolated, so an instability there could be missed.", "The remaining notes are on the crystal's structure and ground state.", "Another structure of this formula, one built by analogy with a form of BaGe₅, in space group Imma, lies 20 meV per atom below the crystal."]}, "run_times": {"this_property": ["PBEsol single point, 2 runs (6 atoms): 4 s (100 k-points) and 9 s (700 k-points) on 4 vCPUs (AMD EPYC).", "PBEsol relaxation, 2 runs (6 atoms): 8 s (245 k-points, 5 steps) and 13 s (700 k-points, 4 steps) on 4 vCPUs (AMD EPYC).", "PBEsol+SOC DFPT electron–phonon coupling with its ground state, Boltzmann resistivity and Eliashberg equations (6 atoms, 144 k-points, 18-point q-mesh, 3,888-point fine k- and q-mesh): 19 min on 60 vCPUs (Intel Xeon).", "Together these used 19 vCPU-hours."]}}